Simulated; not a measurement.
{"material": "W(110) on Ru-ended RuSi(111) (caesium chloride structure)", "family": "metal films on silicides and a germanide", "design": {"metal": "W(110)", "substrate": "RuSi(111):Ru"}, "interface": "W(110) on Ru-ended RuSi(111) (caesium chloride structure)", "metal_structure": "bcc", "model": "A clean film on a clean face, at 0 K. It is strained to a common cell with at least six of its atoms to a layer, and never to a smaller one or a multiple of that, even where the two lattices match, so it usually meets the face at many different sites. The work of adhesion is the work to part them, or twice the metal's surface energy if that is less. The contact angle follows from it by the Young–Dupré equation.", "method": "r²SCAN+rVV10 with PAW at 450 eV, in the DFT code. The learned potential PET-MAD searched for the face's reconstruction and the film's placing, and DFT relaxed the lowest that it found, with the ceramic's lower half held and the film's outer layers rigid. There is no dipole correction. Each material's crystal and surface energy, and an insulator's band edges, were calculated once beforehand, and aren't among this design's timed runs.", "check_against_measurements": {"summary": "No measurement of wetting was found for these crystals, so the values are unchecked. On insulating oxides and halides, the same method's changes were 0.73 J/m² off, against 0.84 for predicting none.", "properties": {}}, "warnings": ["This face's ending names its highest atoms, or an ionic crystal's highest cation, which needn't make up its whole outer plane."], "work_of_adhesion_J_per_m2": 4.62, "work_to_part_J_per_m2": 4.62, "work_to_part_before_sides_relax_J_per_m2": 5.16, "work_to_part_by_PET_MAD_J_per_m2": 4.05, "given_back_as_sides_relax_J_per_m2": {"film": 0.15, "ceramic": 0.4}, "contact_angle_degrees": 80, "metal_surface_energy_J_per_m2": 3.91, "ceramic_surface_energy_mean_of_both_faces_J_per_m2": 2.55, "first_layer_above_highest_ceramic_atom_angstrom": 2.06, "first_layer_to_nearest_ceramic_atom": {"W–Ru": {"least_angstrom": 2.43, "mean_angstrom": 2.65, "film_atoms": 8, "film_atoms_near_the_least": 5, "near_means_within_angstrom": 0.35}, "W–Si": {"least_angstrom": 2.64, "mean_angstrom": 2.79, "film_atoms": 8, "film_atoms_near_the_least": 8, "near_means_within_angstrom": 0.35}}, "in_the_top_angstrom_of_a_cell_of_the_bare_face": "1 Ru and 1 Si", "area_angstrom2": 58.6, "film_principal_strains": [0.0462, -0.0093], "angle_as_laid_between_film_shortest_in_plane_bond_and_face_shortest_repeat_degrees": 8.9, "k_mesh": [4, 3, 1], "crystals": ["RuSi is indexed in Pm-3m, with a = 2.908 Å, as DFT relaxed it. It started from the Materials Project's entry mp-381, which PET-MAD relaxed first."], "structure_relaxed_by_PET_MAD": {"cell_angstrom": [[0.0, 7.123, 0.0], [-8.225, 0.0, 0.0], [0.0, 0.0, 27.097]], "elements": ["Ru", "Ru", "Ru", "Ru", "Si", "Si", "Si", "Si", "Ru", "Ru", "Ru", "Ru", "Si", "Si", "Si", "Si", "Ru", "Ru", "Ru", "Ru", "Si", "Si", "Si", "Si", "Ru", "Ru", "Ru", "Ru", "Si", "Si", "Si", "Si", "Ru", "Ru", "Ru", "Ru", "Si", "Si", "Si", "Si", "W", "W", "W", "W", "W", "W", "W", "W", "W", "W", "W", "W", "W", "W", "W", "W", "W", "W", "W", "W", "W", "W", "W", "W", "W", "W", "W", "W", "W", "W", "W", "W"], "positions_angstrom": [[0.15, 4.81, 12.863], [-2.177, 1.103, 12.847], [-3.961, 4.884, 12.836], [-6.399, 1.158, 12.869], [-4.304, 0.091, 12.482], [-5.984, 3.564, 12.734], [-0.132, -0.006, 12.142], [-1.943, 3.512, 12.525], [-1.991, 5.867, 11.172], [-4.159, 2.384, 11.268], [-6.09, 5.945, 11.228], [-0.089, 2.406, 11.221], [0.022, 4.736, 10.439], [-2.067, 1.193, 10.424], [-4.132, 4.717, 10.413], [-6.15, 1.202, 10.455], [-4.092, 0.012, 9.572], [-6.182, 3.558, 9.555], [0.031, 0.012, 9.583], [-2.085, 3.543, 9.536], [-2.056, 5.936, 8.771], [-4.113, 2.374, 8.771], [-6.169, 5.936, 8.771], [0.0, 2.374, 8.771], [-8.225, 4.749, 7.965], [-2.056, 1.187, 7.965], [-4.113, 4.749, 7.965], [-6.169, 1.187, 7.965], [-4.112, 7.123, 7.002], [-6.169, 3.562, 7.002], [-8.225, 7.123, 7.002], [-2.056, 3.562, 7.002], [-2.056, 5.936, 6.351], [-4.112, 2.374, 6.351], [-6.169, 5.936, 6.351], [-8.225, 2.374, 6.351], [-8.225, 4.749, 5.5], [-2.056, 1.187, 5.5], [-4.112, 4.749, 5.5], [-6.169, 1.187, 5.5], [-6.223, 12.775, 14.812], [-7.286, 10.101, 14.986], [-8.283, 7.42, 14.871], [-9.399, 11.829, 14.953], [-10.31, 9.235, 15.055], [-11.395, 6.577, 14.95], [-12.45, 10.958, 15.036], [-5.145, 8.35, 14.992], [-4.706, 6.08, 17.123], [-5.752, 10.545, 17.16], [-6.758, 7.847, 17.12], [-7.78, 12.34, 17.111], [-8.792, 9.653, 17.178], [-9.835, 6.98, 17.134], [-10.876, 11.445, 17.186], [-11.897, 8.747, 17.198], [-6.246, 12.766, 19.361], [-7.274, 10.095, 19.361], [-8.302, 7.424, 19.361], [-9.33, 11.876, 19.361], [-10.358, 9.204, 19.361], [-11.386, 6.533, 19.361], [-12.414, 10.985, 19.361], [-5.217, 8.314, 19.361], [-4.703, 6.088, 21.597], [-5.731, 10.54, 21.597], [-6.76, 7.869, 21.597], [-7.788, 12.321, 21.597], [-8.816, 9.65, 21.597], [-9.844, 6.978, 21.597], [-10.872, 11.43, 21.597], [-11.9, 8.759, 21.597]]}, "structure_relaxed_by_DFT": {"cell_angstrom": [[0.0, 7.123, 0.0], [-8.225, 0.0, 0.0], [0.0, 0.0, 27.097]], "elements": ["Ru", "Ru", "Ru", "Ru", "Si", "Si", "Si", "Si", "Ru", "Ru", "Ru", "Ru", "Si", "Si", "Si", "Si", "Ru", "Ru", "Ru", "Ru", "Si", "Si", "Si", "Si", "Ru", "Ru", "Ru", "Ru", "Si", "Si", "Si", "Si", "Ru", "Ru", "Ru", "Ru", "Si", "Si", "Si", "Si", "W", "W", "W", "W", "W", "W", "W", "W", "W", "W", "W", "W", "W", "W", "W", "W", "W", "W", "W", "W", "W", "W", "W", "W", "W", "W", "W", "W", "W", "W", "W", "W"], "positions_angstrom": [[0.141, 4.76, 12.835], [-2.183, 1.066, 12.821], [-3.951, 4.926, 12.816], [-6.435, 1.18, 12.862], [-4.354, 0.138, 12.515], [-5.952, 3.578, 12.756], [-0.117, -0.045, 12.125], [-1.964, 3.492, 12.517], [-1.968, 5.835, 11.15], [-4.145, 2.402, 11.257], [-6.106, 5.972, 11.229], [-0.108, 2.39, 11.192], [0.04, 4.72, 10.413], [-2.072, 1.184, 10.396], [-4.131, 4.727, 10.4], [-6.154, 1.222, 10.442], [-4.091, 0.02, 9.573], [-6.186, 3.56, 9.535], [0.042, 0.012, 9.586], [-2.098, 3.538, 9.501], [-2.056, 5.936, 8.771], [-4.113, 2.374, 8.771], [-6.169, 5.936, 8.771], [0.0, 2.374, 8.771], [-8.225, 4.749, 7.965], [-2.056, 1.187, 7.965], [-4.113, 4.749, 7.965], [-6.169, 1.187, 7.965], [-4.112, 7.123, 7.002], [-6.169, 3.562, 7.002], [-8.225, 7.123, 7.002], [-2.056, 3.562, 7.002], [-2.056, 5.936, 6.351], [-4.112, 2.374, 6.351], [-6.169, 5.936, 6.351], [-8.225, 2.374, 6.351], [-8.225, 4.749, 5.5], [-2.056, 1.187, 5.5], [-4.112, 4.749, 5.5], [-6.169, 1.187, 5.5], [-6.209, 12.774, 14.771], [-7.266, 10.093, 14.959], [-8.294, 7.416, 14.808], [-9.397, 11.848, 14.921], [-10.308, 9.243, 15.006], [-11.382, 6.574, 14.905], [-12.427, 10.951, 15.008], [-5.135, 8.36, 14.985], [-4.699, 6.077, 17.075], [-5.744, 10.55, 17.125], [-6.739, 7.847, 17.07], [-7.776, 12.35, 17.057], [-8.79, 9.656, 17.123], [-9.824, 6.988, 17.084], [-10.868, 11.45, 17.144], [-11.881, 8.753, 17.155], [-6.235, 12.77, 19.309], [-7.263, 10.099, 19.309], [-8.291, 7.427, 19.309], [-9.319, 11.88, 19.309], [-10.347, 9.208, 19.309], [-11.376, 6.537, 19.309], [-12.404, 10.989, 19.309], [-5.206, 8.318, 19.309], [-4.692, 6.092, 21.544], [-5.72, 10.544, 21.544], [-6.749, 7.873, 21.544], [-7.777, 12.325, 21.544], [-8.805, 9.653, 21.544], [-9.833, 6.982, 21.544], [-10.861, 11.434, 21.544], [-11.89, 8.763, 21.544]]}, "run_times": ["search of a film's placings with PET-MAD (72 atoms): 51 s on 16 vCPUs (AMD EPYC).", "r²SCAN+rVV10 relaxation of a slab, 5 runs (32 to 72 atoms): 17 to 364 s each on 16 vCPUs (AMD EPYC, Intel Xeon)."]}